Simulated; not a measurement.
{"title": "On bare β-Ga₂O₃(010), GeCl₄ converts the oxide: one Ga atom leaves with Cl ligands, and the rest of the reagent stays", "sort": "conversion", "process": "A model of a step in thermal atomic layer etching. Materials and reagents are varied systematically, so this pair needn't be a known or workable etch.", "surface": "bare β-Ga₂O₃(010). The reacting atom is one of the top Ga atoms, chosen for its low coordination. It starts with 3 O as neighbours.", "notation": "Each energy is that of its equation's right side less the left, so it's negative where energy is released. What isn't in square brackets is a gas.", "series": [{"series": "On oxides, GeCl₄ converts the oxide: a metal atom leaves with Cl ligands, and the rest of the reagent stays", "what_changes": "the surface", "here": "bare β-Ga₂O₃(010)"}, {"series": "On bare β-Ga₂O₃(010), a reagent converts the oxide: one Ga atom leaves with Cl ligands, and the rest of the reagent stays", "what_changes": "the reagent", "here": "GeCl₄"}, {"series": "On bare β-Ga₂O₃(010), MCl₄ converts the oxide: one Ga atom leaves with Cl ligands, and the rest of the reagent stays", "what_changes": "the central atom M", "here": "Ge"}], "method": {"slab": "The slab was cut from the bulk crystal, with 6 planes, of which the lowest 2 are held. Its back is bare and relaxed. For this record DFT relaxed all but the 40 held atoms of the slab's 120 (Ga₄₈O₇₂), in a periodic cell of 11.59 by 12.21 Å at 104° (1.37 nm²) that is 27.5 Å high.", "dft": "Plane-wave PAW DFT in our DFT code, with a cutoff of 570 eV (around which the plane waves fade out), the Γ point alone, Gaussian smearing of 0.02 eV and a dipole correction. Each gas is one molecule in a box, at the same cutoff. Structures were converged on r²SCAN+rVV10's own forces, to 0.03 eV/Å unless a doubt says otherwise, by our optimiser, in which a learned potential only chooses the next point. Each energy is then a single point with a search for lower electronic states, magnetic ones included. The values in HSE06-D3(BJ), rev-vdW-DF2, RPBE and ωB97M-V are such single points on r²SCAN+rVV10's structures, and not those methods' own minima or saddles. RPBE has no dispersion term, so can put a state that dispersion binds, as it does a large adsorbed molecule, far too high.", "search": "Each changed surface was searched with the potential PET-MAD-S 1.6, learned from r²SCAN without spin, with D3(BJ) added, in 432 relaxations from random starts, short hot dynamics, ligands placed anew and hops of anions. Only forms in which every ligand is whole and bonded to some metal atom or the new centre, and no other metal atom has moved by over 1.6 Å, were counted. Those counts include a deeper search, from new starts and with more moves of anions, for the surface with 1 Ge in place of its Ga atom, and 1 Cl adsorbed. Molecules' shapes and spins were searched with the learned potential OrbMol-v2. DFT relaxed the lowest one or few of each, and its own lowest is given. A lower form may exist."}, "known_errors": ["This sort of step hasn't been checked against measurements on surfaces.", "A search with twice the effort and another seed led DFT to a form of one of the changed surfaces over 0.1 eV lower in 11 of 46 repeated cases (by up to 1.33 eV). Those repeats were made without any deeper search. On halides, slabs with 1.5 to 2.1 times the atoms changed 12 cases' energies by 0.076 eV on average (2.1% of their mean size), and by at most 0.22. VASP, on the same structures and where it found the same total moments, changed 26 cases' energies by 0.035 eV on average (1.3% of their mean size), and by at most 0.18. A finer k-mesh changed 24 cases' energies by 0.007 eV on average (0.2% of their mean size), and by at most 0.08.", "With two or more ligands on the atom, one search alone can miss a far lower form. ", "Molecules and crystals passed our check of the changes between like cases, against measured or tabulated enthalpies, which include the vibrations that these energies lack. r²SCAN+rVV10's mean errors, with their shares of the enthalpies' mean size, were 0.17 eV (5%) for 19 sublimations of halides, 0.10 eV (9%) for 13 gaseous dimers and adducts, 0.31 eV (33%) for 9 gas reactions that each exchange two to four F for Cl (half of it from InF₃ alone) and 0.33 eV (35%) for 4 reactions that form gaseous acetylacetonates. In the first two groups its values mostly lie above the enthalpies. On r²SCAN+rVV10's structures the four shares were 4, 8, 50 and 52% in HSE06-D3(BJ); 11, 10, 39 and 46% in rev-vdW-DF2; 43, 42, 41 and 53% in RPBE; 4, 5, 35 and 24% in ωB97M-V.", "Energies are electronic ones, extrapolated to no smearing, with no zero-point, thermal or entropy terms and no spin–orbit coupling. They hold for this slab and coverage, and the slab's size wasn't varied for this case.", "These are differences between minima. No barrier was calculated, nor any decomposition of the ligands, and each gas is the one written molecule, though some would condense or form larger ones.", "A conversion counts from the free reagent and the bare surface, so it includes the binding of all that stays. The merely adsorbed reagent may lie far lower, so a negative value doesn't show that the oxide is etched."], "values": [{"quantity": "energy of the conversion", "definition": "[the starting surface] + GeCl₄ → [the surface with 1 Ge in place of its Ga atom, and 1 Cl adsorbed] + GaCl₃", "eV": {"r²SCAN+rVV10": -1.42, "HSE06-D3(BJ)": -1.63, "rev-vdW-DF2": -1.39, "RPBE": -1.64, "ωB97M-V": -1.57}, "agreement": "The 4 methods with dispersion agree on the sign, and span 0.24 eV, or 17% of r²SCAN+rVV10's value. RPBE, without dispersion, has the same sign as r²SCAN+rVV10."}], "notes": ["In the converted surface, 1 of the surface's own O has changed site. That state's energy includes this, on which the methods can differ much."], "states": {"about": "All of these are r²SCAN+rVV10's, unless a key names another method. An atom's number is its place in the cell, and a bonded neighbour is any atom within about 1.3 times the sum of the covalent radii. A slab's gap and edges are those of the whole thin slab at its k-points, surface states and underside included, so they aren't the material's own. Where a molecule has no bound empty level, its LUMO is a state of its box. The dipole is the whole cell's, and is positive where its positive end is on top. Numbers differ from state to state. Positions are those of the reacting atom, its ligands and their bonded neighbours, or of the atoms around a vacancy, with the vacuum along +z.", "each": [{"state": "the starting surface", "formula": "Ga₄₈O₇₂", "bonded_neighbours_Å": {"Ga104": "O111 1.73, O116 1.79, O98 1.83"}, "bonds_that_tie_it_to_the_surface_Å": {"Ga104": [1.73, 1.79, 1.83]}, "bader_charges_e": {"Ga104": 1.85}, "gap_eV": {"r²SCAN+rVV10": 1.92, "HSE06-D3(BJ)": 3.11}, "band_edges_from_the_vacuum_eV": {"r²SCAN+rVV10": {"highest_filled": -6.41, "lowest_empty": -4.48}, "HSE06-D3(BJ)": {"highest_filled": -7.19, "lowest_empty": -4.08}}, "dipole_e_Å": 0.0, "positions_Å": "O98 4.44 11.78 12.22; Ga104 4.29 10.41 13.43; O111 2.68 9.92 13.80; O116 5.84 9.57 13.76"}, {"state": "GeCl₄", "formula": "GeCl₄", "bonded_neighbours_Å": {"Ge1": "Cl5 2.11, Cl3 2.11, Cl4 2.11, Cl2 2.11"}, "bader_charges_e": {"Ge1": 1.98, "Cl5": -0.49}}, {"state": "the surface with 1 Ge in place of its Ga atom, and 1 Cl adsorbed", "formula": "Ga₄₇GeO₇₂Cl", "other_starts_relaxed_by_dft_lie_higher_by_eV": [0.08, 0.08, 0.21, 0.21, 0.32], "bonded_neighbours_Å": {"Ge120": "O110 1.71, O115 1.72, O98 1.80, O109 1.86"}, "bonds_that_tie_it_to_the_surface_Å": {"Ge120": [1.71, 1.72, 1.8, 1.86]}, "ligands'_bonds_to_metal_atoms_Å": ["Cl: Cl121–Ga107 2.10"], "bader_charges_e": {"Ge120": 2.44, "Cl121": -0.56}, "gap_eV": {"r²SCAN+rVV10": 1.81, "HSE06-D3(BJ)": 2.97}, "band_edges_from_the_vacuum_eV": {"r²SCAN+rVV10": {"highest_filled": -6.83, "lowest_empty": -5.02}, "HSE06-D3(BJ)": {"highest_filled": -7.63, "lowest_empty": -4.66}}, "dipole_e_Å": -0.44, "positions_Å": "O98 4.44 11.91 12.09; Ga107 5.73 7.45 13.61; O109 3.17 13.25 13.84; O110 2.87 10.31 13.83; O115 5.53 11.66 14.64; Ge120 4.02 11.59 13.81; Cl121 5.66 8.67 15.32"}, {"state": "GaCl₃", "formula": "GaCl₃", "bonded_neighbours_Å": {"Ga1": "Cl4 2.10, Cl3 2.10, Cl2 2.10"}, "bader_charges_e": {"Ga1": 1.61, "Cl2": -0.54, "Cl3": -0.54, "Cl4": -0.54}, "homo_lumo_gap_eV": {"r²SCAN+rVV10": 5.66, "HSE06-D3(BJ)": 6.61}, "positions_Å": "Ga1 7.93 8.04 7.93; Cl2 7.78 6.52 9.37; Cl3 6.42 9.49 7.78; Cl4 9.58 8.11 6.63"}]}, "run_times": ["r²SCAN+rVV10 relaxation in our DFT code, with the learned potential PET-MAD choosing the steps, 7 runs (120 to 121 atoms): 58 to 323 s each on 16 vCPUs (AMD EPYC, Intel Xeon).", "r²SCAN+rVV10 single point in our DFT code, with a search for lower electronic states, 7 runs (120 to 121 atoms): 66 to 306 s each on 16 vCPUs (AMD EPYC, Intel Xeon, Intel Xeon 6975P-C).", "search for low forms with the learned potential PET-MAD and D3(BJ), 4 runs (121 to 122 atoms): 1,535 to 3,178 s each on 16 vCPUs (AMD EPYC, Intel Xeon).", "search for low forms with the learned potential PET-MAD and D3(BJ) (120 atoms): 2,287 s on 32 vCPUs (AMD EPYC).", "rev-vdW-DF2 single point in our DFT code, with a search for lower electronic states, 2 runs (120 to 121 atoms): 42 to 71 s each on 16 vCPUs (AMD EPYC).", "RPBE single point in our DFT code, with a search for lower electronic states, 2 runs (120 to 121 atoms): 30 to 41 s each on 16 vCPUs (AMD EPYC).", "HSE06-D3(BJ) single point in our DFT code, with a search for lower electronic states (120 atoms): 12 s on one H200.", "ωB97M-V single point in our DFT code, with a search for lower electronic states (120 atoms): 27 s on one H200.", "search for a molecule's low forms with the learned potential OrbMol-v2, 2 runs (4 to 5 atoms): 9 to 20 s each on 8 vCPUs (AMD EPYC).", "r²SCAN+rVV10 relaxation of a molecule in our DFT code, with the learned potential OrbMol-v2 choosing the steps, 2 runs (4 to 5 atoms): 15 to 19 s each on 16 vCPUs (AMD EPYC).", "r²SCAN+rVV10 single point of a molecule in our DFT code, with a search for lower electronic states, 2 runs (4 to 5 atoms): 31 to 33 s each on 8 vCPUs (AMD EPYC).", "rev-vdW-DF2 single point of a molecule in our DFT code, with a search for lower electronic states, 2 runs (4 to 5 atoms): 19 to 21 s each on 8 vCPUs (AMD EPYC).", "RPBE single point of a molecule in our DFT code, with a search for lower electronic states, 2 runs (4 to 5 atoms): 11 to 12 s each on 8 vCPUs (AMD EPYC).", "HSE06-D3(BJ) single point of a molecule in our DFT code, with a search for lower electronic states (5 atoms): 8 s on one H200.", "ωB97M-V single point of a molecule in our DFT code, with a search for lower electronic states (5 atoms): 21 s on one H200.", "HSE06-D3(BJ) single point in our DFT code, with a search for lower electronic states (121 atoms): 15 s on one H100.", "ωB97M-V single point in our DFT code, with a search for lower electronic states (121 atoms): 30 s on one H100.", "HSE06-D3(BJ) single point of a molecule in our DFT code, with a search for lower electronic states (4 atoms): 27 s on 8 vCPUs (AMD EPYC).", "ωB97M-V single point of a molecule in our DFT code, with a search for lower electronic states (4 atoms): 56 s on 8 vCPUs (AMD EPYC)."]}